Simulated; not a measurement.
{"formula": "AgNbO(SeO3)2", "space_group": "Cmcm", "property": "Seebeck coefficient against doping and temperature", "of": {"carriers": "holes"}, "method": {"name": "Boltzmann equation at a constant relaxation time, on r²SCAN's bands with spin–orbit coupling and without rVV10", "program": "The DFT code and BoltzTraP2 26.3.1", "known_error": "In our only tests with gaps over 1 eV in r²SCAN, on three oxides and TiCoSb, whose gaps reach 2.2 eV, it fell short of all 14 measured coefficients, typically by a third."}, "notes": ["BoltzTraP2 interpolated the bands from 239 k-points that symmetry leaves distinct, and misses further points near the edges by about 1 meV.", "Each mass is that of one parabolic band with as many holes and the same conductivity or Seebeck coefficient.", "While one sign of carrier conducts, the coefficient depends on how the relaxation time changes with energy, and not on its length. The second set of values has scattering in proportion to the density of states, which in doped crystals missed measurements by more, nearly always falling short, and sometimes had the wrong sign.", "The highest power factor is sought among the dopings of 10¹⁷ to 10²¹ per cm³ that give the coefficient the carriers' own sign, and leave the Fermi level within 0.5 eV of the gap.", "Doping only moves the Fermi level in the static crystal's bands, which is crude at 10²¹ per cm³. Phonon drag and polarons are left out, and whether the crystal can be so doped or so heated isn't calculated.", "The remaining notes are on the crystal's structure and ground state.", "r²SCAN+rVV10 puts Cu's and Ag's filled d levels too high, so such a compound's gap is typically 0.8 to 1.5 eV too narrow, and can close."], "caution": "Some of these results are doubtful; see the notes after them.", "values": {"net_doping_per_cm3": [1e+18, 1e+19, 1e+20, 1e+21], "seebeck_coefficient_microvolt_per_K": {"300 K": [718, 520, 322, 129], "600 K": [773, 574, 376, 176], "900 K": [783, 594, 395, 193]}, "seebeck_coefficient_with_scattering_by_density_of_states_microvolt_per_K": {"300 K": [687, 488, 290, 90], "600 K": [743, 544, 346, 145], "900 K": [750, 572, 373, 171]}, "seebeck_coefficient_by_axis_microvolt_per_K": {"a": {"300 K": [899, 701, 503, 302], "600 K": [878, 679, 480, 272], "900 K": [853, 659, 460, 254]}, "b": {"300 K": [710, 512, 314, 117], "600 K": [764, 566, 367, 167], "900 K": [785, 587, 388, 186]}, "c": {"300 K": [723, 524, 326, 132], "600 K": [771, 572, 374, 172], "900 K": [769, 589, 391, 188]}}, "conductivity_over_relaxation_time_1e18_per_ohm_m_s": {"300 K": [0.0045, 0.045, 0.44, 3.7], "600 K": [0.0026, 0.026, 0.25, 2.2], "900 K": [0.0017, 0.017, 0.17, 1.5]}, "conductivity_over_relaxation_time_by_axis_1e18_per_ohm_m_s": {"a": {"300 K": [0.00021, 0.0021, 0.022, 0.3], "600 K": [0.00039, 0.0039, 0.04, 0.42], "900 K": [0.00038, 0.0038, 0.038, 0.38]}, "b": {"300 K": [0.0076, 0.076, 0.75, 6.0], "600 K": [0.004, 0.04, 0.39, 3.4], "900 K": [0.0025, 0.025, 0.25, 2.2]}, "c": {"300 K": [0.0057, 0.057, 0.57, 4.9], "600 K": [0.0033, 0.033, 0.32, 2.8], "900 K": [0.0021, 0.021, 0.21, 1.9]}}, "undoped_seebeck_coefficient_microvolt_per_K": {"900 K": -836}, "undoped_seebeck_coefficient_with_scattering_by_density_of_states_microvolt_per_K": {"900 K": -958}, "undoped_seebeck_coefficient_by_axis_microvolt_per_K": {"a": {"900 K": -572}, "b": {"900 K": 274}, "c": {"900 K": -976}}, "undoped_conductivity_over_relaxation_time_1e18_per_ohm_m_s": {"900 K": 0.00035}, "undoped_conductivity_over_relaxation_time_by_axis_1e18_per_ohm_m_s": {"a": {"900 K": 4.3e-05}, "b": {"900 K": 0.0001}, "c": {"900 K": 0.00089}}, "undoped_carriers_of_each_sign_per_cm3": {"900 K": 2.5e+16}, "fermi_level_below_the_valence_band_top_eV": {"300 K": [-0.17, -0.11, -0.05, 0.02], "600 K": [-0.39, -0.27, -0.15, -0.02], "900 K": [-0.63, -0.45, -0.27, -0.08]}, "conductivity_mass_in_electron_masses": {"300 K": [6.2, 6.2, 6.3, 7.6], "600 K": [11, 11, 11, 13], "900 K": [17, 17, 17, 19]}, "seebeck_mass_in_electron_masses": {"300 K": [5.7, 5.7, 5.6, 4.9], "600 K": [4.3, 4.3, 4.3, 3.9], "900 K": [3.4, 3.4, 3.3, 3.0]}, "highest_power_factor_over_relaxation_time_1e10_W_per_m_K2_s": {"300 K": 7.1, "600 K": 6.9, "900 K": 5.5}, "doping_at_that_power_factor_per_cm3": {"300 K": 5e+20, "600 K": 8e+20, "900 K": 9e+20}, "seebeck_coefficient_at_that_power_factor_microvolt_per_K": {"300 K": 185, "600 K": 200, "900 K": 203}, "gap_of_these_bands_eV": 1.74}, "structure": {"cell": {"a": 10.691, "b": 7.748, "c": 7.288}, "sites": [["Ag", "4a", 0, 0, 0], ["Nb", "4b", 0, 0.5, 0], ["Se", "8g", 0.2127, 0.2351, 0.25], ["O", "4c", 0, 0.5829, 0.25], ["O", "8g", 0.1462, 0.0406, 0.25], ["O", "16h", 0.1318, 0.3287, 0.0665]], "relaxed_in": "r²SCAN+rVV10", "starting_structure": "a measured one from the Crystallography Open Database"}, "ground_state": {"method": "r²SCAN+rVV10", "program": "dft", "energy_above_hull_meV_per_atom": 0, "magnetic_order": "none"}, "notes_on_the_results": {"notes": ["The holes are so heavy that they may hop rather than move in bands, which the calculation assumes.", "The bands have a gap of 1.74 eV, against a gap of 1.78 eV without spin–orbit coupling.", "Within 0.3 eV of their top, the valence bands have maxima at the zone-boundary point k = (0.5, 0.5, 0) (one valley) and at a point near k = (0, 0.73, 0) (2 valleys, 0.09 eV lower). Here k is in the reciprocal axes of the conventional cell. Valleys with a barrier of under 15 meV between them count as one.", "At 900 K and light doping, the undoped crystal's own electrons and holes shrink the second set's values, which then hang on the gap.", "The undoped values hang on the gap, and the coefficient above all on the assumption that electrons and holes have the same relaxation time. At 900 K they hold only for a perfect crystal, since a real one's defects can outnumber so few carriers. At 900 K the coefficient can be tens of μV/K off, since the sums count no state over 18 kT from the Fermi level. At 300 and 600 K the gap is too wide for the sums to give them.", "The values without an axis are for grains of all orientations side by side. It can conduct under 5% as well along a as it does at best, so the coefficient there is of little use."]}, "run_times": {"this_property": ["r²SCAN single point, 2 runs (22 atoms): 11 s (36 k-points) and 24 s (128 k-points) on 4 vCPUs (AMD EPYC).", "r²SCAN single point with band energies (22 atoms, 36 k-points, bands at 53 k-points): 8 s on 16 vCPUs (AMD EPYC).", "r²SCAN single point with band energies (22 atoms, 36 k-points, bands at 17 k-points): 15 s on 4 vCPUs (AMD EPYC).", "r²SCAN+SOC single point with band energies, 3 runs (22 atoms, 36 k-points): from 26 s (bands at 32 k-points) to 69 s (bands at 123 k-points) on 16 vCPUs (AMD EPYC), summing to 2.7 min.", "BoltzTraP2, band interpolation and Boltzmann transport (22 atoms, 12 bands, 239 irreducible k-points): 5 s on 4 vCPUs (AMD EPYC).", "BoltzTraP2, band interpolation and search for valleys (22 atoms, 12 bands, 239 irreducible k-points): 2 s on 4 vCPUs (AMD EPYC).", "Together these used 49 vCPU-minutes."]}}